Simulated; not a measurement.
{"formula": "Cr3N2", "space_group": "I4/mmm", "property": "electric field gradients and quadrupole couplings", "method": {"name": "r²SCAN", "program": "dft", "known_error": "In our tests on 74 crystals, none a known magnet or with a U, 83 quadrupole couplings lay typically 10% from the measured ones, but small ones can be far off, and in four salts with nearly degenerate d orbitals Fe's Mössbauer splittings were mostly 1.6 to 3 times too large."}, "notes": ["The gradients are for atoms at rest. Vzz is the tensor's principal value of largest size. A coupling is the size of eQVzz/h, for the isotope's tabulated quadrupole moment Q (Stone, IAEA, INDC(NDS)-0833, 2021). A site's number counts its element's sites in the structure's order.", "The gradients are those of the magnetic state, whose order, uneven filling of the orbitals or slight distortion can give a site a gradient or an asymmetry that the structure's symmetry forbids. Where it makes a site's atoms differ, the largest is given. An NQR line leaves out the hyperfine field of that order, which would split it.", "The remaining notes are on the crystal's structure and ground state.", "r²SCAN can give a metal moments that are too large, or that the real one lacks, and can choose the wrong order.", "r²SCAN puts the magnetic metals Cr, Fe and Co too low in energy beside many of their compounds, so this crystal's energy above the hull may be too high."], "caution": "Some of these results are doubtful; see the notes after them.", "structure": {"cell": {"a": 2.926, "c": 11.628}, "sites": [["Cr", "2a", 0, 0, 0], ["Cr", "4e", 0, 0, 0.3431], ["N", "4e", 0, 0, 0.1688]], "relaxed_in": "r²SCAN", "starting_structure": "a calculated one from the Alexandria database"}, "values": {"sites": {"Cr1": {"Vzz_1e21_V_per_m2": -6.33, "asymmetry": 0.0, "isotope": "53Cr", "quadrupole_coupling_size_MHz": 23.0, "highest_NQR_line_MHz": 11.5}, "Cr2": {"Vzz_1e21_V_per_m2": 1.86, "asymmetry": 0.0, "isotope": "53Cr", "quadrupole_coupling_size_MHz": 6.74, "highest_NQR_line_MHz": 3.37}, "N": {"Vzz_1e21_V_per_m2": -0.14, "asymmetry": 0.0, "Vzz_axis": "along c (towards a neighbouring Cr)", "isotope": "14N", "quadrupole_coupling_size_MHz": 0.068, "highest_NQR_line_MHz": 0.051}}}, "ground_state": {"method": "r²SCAN", "program": "dft", "energy_above_hull_meV_per_atom": 83, "magnetic_order": "ferrimagnetic"}, "notes_on_the_results": {"notes": ["By Löwdin's projections, N's p orbital along the axis of Vzz holds 1.44 electrons, and the two across it 1.44 each on average. These counts move charge from anions to cations, so they compare only between sites with like neighbours, and to about 0.03 electron. In our tests an imbalance of under 0.2 electron followed the gradient poorly.", "At Cr1 and Cr2, a coarser mesh of k-points may change the gradient by up to a quarter, or by 0.04 × 10²¹ V/m² where it is small."]}, "run_times": {"this_property": ["r²SCAN single point with electric field gradients (5 atoms, 8,000 k-points, spin-polarised): 43 s on 16 vCPUs (AMD EPYC).", "r²SCAN single point with electric field gradients (5 atoms, 3,888 k-points, spin-polarised): 69 s on 4 vCPUs (AMD EPYC).", "r²SCAN single point (5 atoms, 1,728 k-points, spin-polarised): 42 s on 4 vCPUs (AMD EPYC).", "Together these used 19 vCPU-minutes."]}}